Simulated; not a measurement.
{"formula": "RhZn5", "space_group": "P-62m", "property": "electric field gradients and quadrupole couplings", "method": {"name": "r²SCAN", "program": "dft", "known_error": "In our tests on 74 crystals, 83 quadrupole couplings of various elements lay typically 10% from the measured ones, and within 25% four times in five, though small ones can be far off."}, "notes": ["The gradients are for atoms at rest. Vzz is the tensor's principal value of largest size. A coupling is the size of eQVzz/h, for the isotope's tabulated quadrupole moment Q (Stone, IAEA, INDC(NDS)-0833, 2021). A site's number counts its element's sites in the structure's order."], "caution": "Some of these results are doubtful; see the notes after them.", "structure": {"cell": {"a": 4.717, "c": 4.247}, "sites": [["Rh", "1a", 0, 0, 0], ["Zn", "2c", "1/3", "2/3", 0], ["Zn", "3g", 0.3313, 0, 0.5]], "relaxed_in": "r²SCAN", "starting_structure": "a calculated one from the Alexandria database"}, "values": {"sites": {"Rh": {"Vzz_1e21_V_per_m2": 0.85, "asymmetry": 0.0}, "Zn1": {"Vzz_1e21_V_per_m2": 2.26, "asymmetry": 0.0, "Vzz_axis": "along c", "isotope": "67Zn", "quadrupole_coupling_size_MHz": 6.68, "highest_NQR_line_MHz": 2.0}, "Zn2": {"Vzz_1e21_V_per_m2": -2.99, "asymmetry": 0.11, "Vzz_axis": "along c", "isotope": "67Zn", "quadrupole_coupling_size_MHz": 8.81, "highest_NQR_line_MHz": 2.64}}}, "ground_state": {"method": "r²SCAN", "program": "dft", "energy_above_hull_meV_per_atom": 60, "magnetic_order": "none"}, "notes_on_the_results": {"notes": ["At Rh, a coarser mesh of k-points may change the gradient by up to a quarter, or by 0.04 × 10²¹ V/m² where it is small.", "The remaining notes are on the crystal's structure and ground state.", "Another structure of this formula, one from Alexandria in space group Immm, lies 30 meV per atom below the crystal."]}, "run_times": {"this_property": ["r²SCAN single point with electric field gradients, 2 runs (6 atoms): 44 s (2,940 k-points) and 77 s (5,491 k-points) on 4 vCPUs (Intel Xeon)."]}}